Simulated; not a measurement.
{"formula": "SrVSi2O7", "space_group": "Cmcm", "property": "altermagnetism and spin splitting", "method": {"name": "r²SCAN+U (U = 1 eV on V)", "program": "dft", "known_error": "Its classing of a given order agreed with a second analysis for all 137 antiferromagnets in our tests, so it is as sure as the calculated order and structure."}, "notes": ["These values belong to the calculated collinear order, which may well not be the real one, and another order would have others.", "The remaining notes are on the crystal's structure and ground state.", "r²SCAN+U can choose the wrong magnetic order, or give one to a crystal that really has none.", "A U can give moments to a compound with one d electron that really has none, as it does the metal SrVO₃, and VO₂, whose ions really pair."], "values": {"is_altermagnet": false, "largest_spin_moment_within_a_sphere_μB": 0.72}, "structure": {"cell": {"a": 5.311, "b": 14.597, "c": 7.034}, "sites": [["Sr", "4c", 0, 0.2956, 0.25], ["V", "4c", 0, 0.6077, 0.25], ["Si", "8f", 0, 0.1086, 0.5237], ["O", "4a", 0, 0, 0], ["O", "4c", 0, 0.4976, 0.25], ["O", "4c", 0, 0.8617, 0.25], ["O", "16h", 0.2523, 0.1537, 0.062]], "relaxed_in": "r²SCAN+U (U = 1 eV on V)", "starting_structure": "a measured one from the Crystallography Open Database"}, "ground_state": {"method": "r²SCAN+U", "program": "dft", "energy_above_hull_meV_per_atom": 0, "magnetic_order": "antiferromagnetic"}, "notes_on_the_results": {"notes": ["In the calculated order, spins are opposed in all of the V–V pairs at 4.72 Å and in all at 5.31 Å. The real crystal's pattern can be another.", "It isn't an altermagnet, since a translation takes one spin's atoms to the other's, which makes the two spins' bands the same at every k-point. None of the orders that were searched is one."]}}